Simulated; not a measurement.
{"formula": "Hf2ZrPt", "space_group": "P4/mmm", "property": "relaxed structure and formation energy", "method": {"name": "r²SCAN", "program": "dft", "known_error": "On alloys and other crystals with few anions or none in our tests, it missed measured formation enthalpies by 0.05 eV per atom and volumes by 1.5% on average. Its competing phases and elements may have used any of our builds. Put on one zero, their energies agreed within 0.13 meV per atom in nine of ten, but about one magnetic run in fifty ended in another state."}, "notes": ["A learned potential took the relaxation's first steps, and DFT finished it. No distortion of lower symmetry was looked for, except any that an order of spins or orbitals brings, so the crystal may be unstable against one.", "The values with spin–orbit coupling rest on a further run, with no atom moved. All the others leave it out.", "The hull is built from a list of measured and predicted phases of these elements, in the same method. Most of those were relaxed by a learned potential and then loosely by DFT, which in a few left the potential's cell as it was.", "In our tests the cohesive energies of 22 transition metals missed by 0.4 eV per atom on average, and a compound carries its elements' errors in proportion.", "The states at the Fermi level are averaged over about 0.1 eV.", "The formation energy is relative to hcp Hf, ω-Zr (lower in r²SCAN than its usual form) and fcc Pt.", "Our list of phases has no other structure of this formula, so none was compared."], "structure": {"cell": {"a": 3.324, "c": 7.306}, "sites": [["Hf", "2g", 0, 0, 0.2778], ["Zr", "1c", 0.5, 0.5, 0], ["Pt", "1d", 0.5, 0.5, 0.5]], "relaxed_in": "r²SCAN", "before_relaxation": {"source": "a calculated one from the Alexandria database", "space_group": "P4/mmm", "cell": {"a": 3.328, "c": 7.338}, "sites": [["Hf", "2g", 0, 0, 0.2766], ["Zr", "1c", 0.5, 0.5, 0], ["Pt", "1d", 0.5, 0.5, 0.5]]}}, "values": {"formation_energy_eV_per_atom": -0.567, "energy_above_hull_meV_per_atom": 74, "cohesive_energy_eV_per_atom": 6.59, "band_gap_eV": 0.0, "states_at_fermi_level_per_eV_per_atom": 0.79, "unenhanced_sommerfeld_coefficient_mJ_per_K2_per_mol_of_atoms": 1.87, "density_g_per_cm3": 13.23, "volume_Å3_per_atom": 20.18, "magnetic_order": "none", "formation_energy_with_spin_orbit_eV_per_atom": -0.564, "band_gap_with_spin_orbit_eV": 0.0, "states_at_fermi_level_with_spin_orbit_per_eV_per_atom": 0.79, "dimensions_of_bonding": 3, "is_polar": false, "nearest_neighbours_Å": {"Hf–Pt": 2.86, "Hf–Zr": 3.11}, "neighbours": {"Hf": "4 Pt at 2.86 Å, 4 Zr at 3.11 Å and 5 Hf (1 at 3.25 and 4 at 3.32 Å)", "Zr": "8 Hf at 3.11 Å and 4 Zr at 3.32 Å", "Pt": "8 Hf at 2.86 Å and 4 Pt at 3.32 Å"}, "shortest_distances_of_other_pairs_Å": {"Zr–Pt": 3.65}, "lowest_mixture_of_other_formulas": [{"formula": "Hf2Pt", "space_group": "Fd-3m", "share_of_atoms": 0.5, "formation_energy_eV_per_atom": -0.846, "structure_is_by_analogy": true}, {"formula": "HfZr2", "space_group": "P6/mmm", "share_of_atoms": 0.25, "formation_energy_eV_per_atom": -0.03, "structure_is_from": "OQMD"}, {"formula": "HfZrPt", "space_group": "Pnma", "share_of_atoms": 0.25, "formation_energy_eV_per_atom": -0.842, "structure_is_by_analogy": true}], "energy_above_that_mixture_meV_per_atom": 74}, "notes_on_the_results": {"notes": ["No lower state came from starting with parallel or opposed spins."]}, "run_times": {"relaxation_and_ground_state": ["The learned potential PET-MAD, first guess at the structure, which DFT may not use (4 atoms): 14 s on 4 vCPUs (AMD EPYC).", "r²SCAN single point, 11 runs: from 7 s (4 atoms, 384 k-points, light settings) to 27 s (8 atoms, 256 k-points, spin-polarised, light settings) on 4 vCPUs (AMD EPYC), summing to 2.4 min.", "r²SCAN relaxation (4 atoms, 486 k-points, 4 steps): 11 s on 4 vCPUs (AMD EPYC).", "r²SCAN relaxation (4 atoms, 2,700 k-points, 5 steps): 15 s on 16 vCPUs (AMD EPYC).", "r²SCAN single point with band energies (4 atoms, 576 k-points, bands at 234 k-points): 12 s on 4 vCPUs (AMD EPYC).", "r²SCAN single point with density of states (4 atoms, 1,728 k-points): 21 s on 4 vCPUs (AMD EPYC).", "r²SCAN+SOC single point with density of states (4 atoms, 1,728 k-points): 20 s on 16 vCPUs (AMD EPYC).", "Together these used 23 vCPU-minutes."]}}